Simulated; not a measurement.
{"formula": "Zn3As2", "space_group": "P4_2/nmc", "property": "relaxed structure and ground state", "method": {"name": "B3LYP", "program": "dft", "in_general": "The crystal is relaxed with density functional theory in a plane-wave PAW code, using B3LYP, a hybrid functional that was fitted to molecules, with a fifth of exact exchange, with spin. DFT starts from a learned potential's guess (PET-MAD or PET-OMat) where that lies near the starting structure, and from the starting structure too where the guess goes far. A few collinear magnetic orders are tried wherever a moment survives, and the relaxation keeps the starting symmetry unless such an order lowers it. All this is at 0 K, for perfectly ordered crystals, without zero-point energy, spin–orbit coupling, a Hubbard U or long-range dispersion forces. Here r²SCAN relaxes each crystal first and searches its magnetic orders. B3LYP then relaxes it again on a coarser k-mesh, and its energy is corrected to the usual mesh by the change that r²SCAN shows between the two. In HSE06, where we tested it, that leaves an error of about 2 meV per atom in an insulator, and up to 20 in a metal. Where both functionals give a crystal no moments and a gap of over 0.15 eV, and r²SCAN shows that the coarser mesh displaces its structure, that is corrected in the same way."}, "structure": {"origin_choice": 2, "cell": {"a": 8.552, "c": 12.114}, "sites": [["Zn", "8g", 0.25, 0.0414, 0.1407], ["Zn", "8g", 0.25, 0.5032, 0.4077], ["Zn", "8g", 0.25, 0.5407, 0.8506], ["As", "4c", 0.75, 0.25, 0.0084], ["As", "4d", 0.25, 0.25, 0.5], ["As", "8f", 0.0058, 0.9942, 0.25]], "relaxed_in": "B3LYP", "starting_structure": "a calculated one from the Materials Project", "before_relaxation": {"space_group": "P4_2/nmc", "origin_choice": 2, "cell": {"a": 8.327, "c": 11.736}, "sites": [["Zn", "8g", 0.25, 0.0304, 0.1362], ["Zn", "8g", 0.25, 0.5032, 0.3962], ["Zn", "8g", 0.25, 0.528, 0.8601], ["As", "4c", 0.75, 0.25, 0.0033], ["As", "4d", 0.25, 0.25, 0.4963], ["As", "8f", 0.0023, 0.9977, 0.25]]}}, "values": {"volume_Å3_per_atom": 22.15, "density_g_per_cm3": 5.19, "formation_energy_eV_per_atom": -0.275, "band_gap_eV": 0.92, "least_direct_gap_eV": 0.92, "magnetic_order": "none"}, "notes_on_the_results": {"notes": ["Relaxed Zn₃As₂: space group P4_2/nmc, 40 atoms in the primitive cell, 22.15 Å³ per atom, 5.19 g/cm³", "Neighbours: Zn1 has 4 As (1 at 2.47, 2 at 2.51 and 1 at 3.08 Å) [ZnAs₄ tetrahedron, uneven bonds, angles 100 to 119°]. Zn2 has 4 As (2 at 2.44 and 2 at 2.83 Å, the nearest two 123° apart) [ZnAs₄ tetrahedron, uneven bonds, angles 95 to 123°]. Zn3 has 4 As (1 at 2.47, 2 at 2.54 and 1 at 3.07 Å) [ZnAs₄ tetrahedron, uneven bonds, angles 99 to 119°]. As1 has 6 Zn (2 at 2.44, 2 at 2.47 and 2 at 3.08 Å). As2 has 6 Zn (2 at 2.44, 2 at 2.47 and 2 at 3.07 Å). As3 has 6 Zn (2 at 2.51, 2 at 2.54 and 2 at 2.83 Å). The shortest Zn–Zn distance is 3.26 Å.", "Formation energy: −0.275 eV per atom, from hcp Zn (space group P6_3/mmc) and grey As (space group R-3m).", "Magnetism: no moments.", "r²SCAN had relaxed the crystal to 20.29 Å³ per atom.", "Band gap (B3LYP): 0.92 eV, direct, at Γ. On this structure r²SCAN's gap is 0.34 eV, and direct."]}, "run_times": {"this_calculation": ["The learned potential PET-MAD, first guess at the structure, which DFT may not use (40 atoms): 9 s on 4 vCPUs (AMD EPYC).", "r²SCAN single point, 4 runs (40 atoms): from 18 s (3×3×3 k-mesh, spin-polarised, light settings) to 39 s (18 k-points, spin-polarised) on 16 vCPUs (AMD EPYC), summing to 1.7 min.", "r²SCAN single point, 2 runs (40 atoms): 29 s (3×3×3 k-mesh, light settings) and 44 s (18 k-points) on 4 vCPUs (AMD EPYC).", "r²SCAN relaxation (40 atoms, 36 k-points, 4 steps): 53 s on 16 vCPUs (AMD EPYC).", "B3LYP relaxation (40 atoms, 18 k-points, 8 steps): 22 min on 32 vCPUs (AMD EPYC).", "r²SCAN single point with band energies, 3 runs (40 atoms, 36 k-points): from 18 s (bands at 3 k-points) to 47 s (bands at 42 k-points) on 16 vCPUs, summing to 99 s.", "B3LYP single point (40 atoms, 8 k-points): 4.8 min on 32 vCPUs (AMD EPYC).", "Together these used 16 vCPU-hours."]}}